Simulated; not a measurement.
{"formula": "LaCoNiGe2", "space_group": "I-4m2", "property": "optical response and colour of a metal", "method": {"name": "r²SCAN", "program": "dft", "known_error": "In our tests on 21 metals, its reflectance near 633 nm missed the measured one by 4 percentage points in the median, but by 19 to 28 in copper, TiN and AuAl₂, and in an earlier test by 38 in VN."}, "notes": ["The spectrum is that of independent particles, without local fields or spin–orbit coupling. The free electrons' damping isn't calculated, but taken as 0.1 eV. The transitions between bands are smeared by 0.1 eV, and their lifetimes, which would smooth peaks and dips, are left out.", "A reflectance is a flat surface's at normal incidence, and the colour is that of its mirror reflection in daylight. They and ε are means over polarisations. The film is free-standing and has that mean ε, and the sunlight is AM1.5G. The sphere is far smaller than the wavelength, and a value for a range is a mean over photon energy.", "These are the figures of the magnetic order that is given, and can change much with that order. The plasma energy and colour can be far off if the moments are false. r²SCAN misplaces the f levels of La, so the transitions from or to them are unreliable.", "The lowest plasmon is taken as the first energy at which ε₁ rises through zero with an ε₂ under 2, or under 5 if that zero is sharp. The strongest peak of energy loss can lie far higher. Over 8 eV ε₁ often grazes zero, so the plasmon can be many eV wide, and another zero could have counted. Its energy hasn't been tested against measurement.", "The remaining notes are on the crystal's structure and ground state.", "r²SCAN puts the magnetic metals Cr, Fe and Co too low in energy beside many of their compounds, so one that has been made can seem unstable, most of all where that element is among its competing phases.", "r²SCAN can give a metal moments that are too large, or that the real one lacks, and can choose the wrong order."], "structure": {"cell": {"a": 4.168, "c": 10.008}, "sites": [["La", "2a", 0, 0, 0], ["Co", "2c", 0, 0.5, 0.25], ["Ni", "2d", 0, 0.5, 0.75], ["Ge", "4e", 0, 0, 0.3645]], "relaxed_in": "r²SCAN", "starting_structure": "a calculated one from the Alexandria database"}, "values": {"unscreened_plasma_energy_of_free_electrons_eV": 4.45, "least_unscreened_plasma_energy_over_polarisations_eV": 4.06, "polarisation_of_plasmon_and_onset": "along c", "lowest_plasmon_eV": 14.99, "interband_onset_eV": null, "reflectance_percent": {"450 nm": 40, "550 nm": 41, "633 nm": 44, "650 nm": 45}, "permittivity_at_633_nm": {"ε1": 1.5, "ε2": 13}, "interband_ε2": {"0.5 eV": 31, "0.75 eV": 26, "1 eV": 18, "1.25 eV": 13, "1.5 eV": 13, "2 eV": 12, "3 eV": 11, "5 eV": 11}, "colour_CIELAB": {"L*": 70, "a*": 1, "b*": 1, "C*": 1}, "sunlight_absorbed_by_an_opaque_piece_percent": 50, "daylight_through_a_10_nm_film_percent": 35, "width_of_hyperbolic_range_eV": 0.0, "absorption_of_a_small_sphere_in_water_um2_per_um3": {"400 to 700 nm": 17, "700 to 1350 nm": 8.4}, "mean_interband_ε2_from_800_to_2500_nm": 19}, "ground_state": {"method": "r²SCAN", "program": "dft", "energy_above_hull_meV_per_atom": 6, "magnetic_order": "ferromagnetic"}, "notes_on_the_results": {"notes": ["The free electrons' plasma energy is 4.45 eV (4.1 across c and 5.1 along c). The plasmon is given for light polarised along c, where the crystal conducts best. That polarisation's ε₁ first rises through zero at 1.55 eV, but with an ε₂ of 11 that is too damped to count as a plasmon. The lowest zero that is sharp, or has little loss, is the plasmon at 14.99 eV.", "For light polarised along c, the ε₂ of the transitions between bands is already over 1 at 0.3 eV, the lowest energy that is looked at, so no onset is given. A clear window, in which it stays under 1 just above the plasmon, is looked for only where the plasmon lies under 5 eV.", "At 633 nm, depending on the polarisation, it reflects 46% across c and 40% along c, a contrast of 5 points by the unrounded values.", "The absorption of a small sphere of it in water has no strong, clear peak between 0.5 and 5 eV, but rises to 38 μm² per μm³ by 5 eV. The sphere's plasmon needs ε₁ near −3.5 and a small ε₂.", "From 5.07 eV to 5.90 eV, ε₁ is negative for one polarisation and positive for another, and that is the widest of several such stretches. But to count as hyperbolic it has to be larger in size than ε₂ in both, and no such range is 0.05 eV wide. Within that stretch it comes nearest at 5.36 eV, where ε is 1.3 + 10i across c and −1.4 + 10i along c."]}, "run_times": {"this_property": ["r²SCAN single point with independent-particle optics (5 atoms, 1,152 k-points, 288-point k-mesh for the optics, 88 bands, k·p interpolation between the k-points, spin-polarised): 1.8 min on 4 vCPUs (AMD EPYC)."]}}